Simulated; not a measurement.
{"formula": "TbRh2Si2", "space_group": "I4/mmm", "property": "plasma frequency and Fermi velocity", "method": {"name": "r²SCAN", "program": "Our DFT code and BoltzTraP2 26.3.1", "known_error": "In our tests on 28 metals, its plasma frequencies missed the measured ones by 13% in the median and were mostly too high, most of all in the magnets Fe and FeSn, at 1.7 and 2.6 times the measured."}, "notes": ["BoltzTraP2 interpolated the bands from 264 irreducible k-points. The sums over the Fermi surface are at 300 K, without spin–orbit coupling. The plasma frequency is Drude's, unscreened. All electrons are taken to have one mean free path λ, which isn't calculated. Correlations that make electrons heavier are left out.", "The remaining notes are on the crystal's structure and ground state.", "Tb is calculated as trivalent, with its 4f electrons held in the core, so their moment and levels are left out. Its PAW file is pslibrary's, regenerated with an added f projector that was set by agreement with VASP."], "values": {"plasma_frequency_eV": 4.38, "rms_fermi_velocity_1e5_m_per_s": 5.29, "resistivity_times_mean_free_path_1e-16_ohm_m2": 15.3, "lowest_plasma_frequency_eV": 3.79, "highest_plasma_frequency_eV": 5.36, "resistivity_times_mean_free_path_along_best_axis_1e-16_ohm_m2": 10.9, "resistivity_times_mean_free_path_along_worst_axis_1e-16_ohm_m2": 19.1}, "structure": {"cell": {"a": 4.041, "c": 9.962}, "sites": [["Tb", "2a", 0, 0, 0], ["Rh", "4d", 0, 0.5, 0.25], ["Si", "4e", 0, 0, 0.3774]], "relaxed_in": "r²SCAN", "starting_structure": "a measured one from the Crystallography Open Database"}, "ground_state": {"method": "r²SCAN", "program": "our DFT code", "energy_above_hull_meV_per_atom": 0, "magnetic_order_without_4f_moments": "none"}, "notes_on_the_results": {"notes": ["The plasma frequency is 3.79 eV in the ab plane and 5.36 along c, with a root mean square of 4.38. On their own k-mesh, these sums have 0.43 states per eV and atom at the Fermi level.", "The resistivity times λ is 19.1 × 10⁻¹⁶ Ω m² in the ab plane and 10.9 along c, with a harmonic mean of 15.3."]}, "run_times": {"this_property": ["Our DFT code, r²SCAN single point with band energies, 3 runs (5 atoms, 576 k-points): from 8 s (bands at 89 k-points) to 13 s (bands at 320 k-points) on 4 vCPUs (AMD EPYC), summing to 33 s.", "BoltzTraP2, band interpolation and Boltzmann transport, 2 runs (5 atoms, 5 bands): 9 s (89 irreducible k-points) and 9 s (264 irreducible k-points) on 4 vCPUs (AMD EPYC).", "Together these used 3.4 vCPU-minutes."]}}